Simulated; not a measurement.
{"formula": "La2Si3O9", "space_group": "C2/m", "property": "surface energy and band edges", "of": {"face": "(1 1 -2)", "termination": "O, with O at 0.16 Å and 2 O at 0.35 Å beneath it as cut"}, "method": {"name": "r²SCAN on a slab, with HSE06 for the band edges that are marked so", "program": "dft", "known_error": "In our tests on ten faces, ionisation energies were on average 0.4 eV off in HSE06 and 0.8 in r²SCAN, and up to 1.1 and 1.7 too low (MgO), and seven faces' affinities 0.3 and 0.4 eV off on average, and up to 0.9 and 1.2; the surface energy is untested."}, "notes": ["The band edges are the crystal's own, and leave out the face's states in the gap.", "The cut breaks 17.4 La–O (2.38 to 3.21 Å) and 3.9 Si–O (1.73 to 1.75 Å) bonds per nm², for the two new faces together.", "The slab is bare and stoichiometric. A learned potential (PET-OMat) chose its cut and starting positions, from which r²SCAN relaxed it, with its middle held. A reconstruction may have been missed.", "The remaining notes are on the crystal's structure and ground state.", "The gap in r²SCAN is typically 20 to 30% too narrow, by our tests."], "caution": "Some of these results are doubtful; see the notes after them.", "values": {"surface_energy_J_per_m2": 0.93, "ionisation_energy_eV": 7.23, "electron_affinity_eV": 2.1, "ionisation_energy_hse06_eV": 8.01, "electron_affinity_hse06_eV": 1.62, "gap_at_face_eV": 4.64, "filled_surface_states_above_valence_top_eV": 0.37, "empty_surface_states_below_conduction_bottom_eV": 0.11, "tensile_surface_stress_averaged_over_directions_N_per_m": 0.7, "outer_atoms_move_out_from_slab_middle_A": {"O": 0.27}}, "structure": {"cell": {"a": 16.621, "b": 5.489, "c": 7.393, "beta": 111.34}, "sites": [["La", "4i", 0.1135, 0, 0.7141], ["La", "4i", 0.2102, 0, 0.3296], ["Si", "4g", 0, 0.2367, 0], ["Si", "4i", 0.3314, 0, 0.9566], ["Si", "4i", 0.4316, 0, 0.5732], ["O", "4h", 0, 0.2976, 0.5], ["O", "4i", 0.0222, 0, 0.1703], ["O", "4i", 0.2636, 0, 0.7375], ["O", "4i", 0.2877, 0, 0.1155], ["O", "4i", 0.4761, 0, 0.8238], ["O", "8j", 0.1083, 0.2541, 0.0134], ["O", "8j", 0.1436, 0.2792, 0.4876]], "relaxed_in": "r²SCAN", "starting_structure": "a calculated one from the Alexandria database", "slab": {"atoms": 168, "thickness_A": 18.3, "surface_cell": {"a": 8.75, "b": 12.12, "gamma": 103.1}}}, "ground_state": {"method": "r²SCAN", "program": "dft", "energy_above_hull_meV_per_atom": 71, "magnetic_order": "none"}, "notes_on_the_results": {"notes": ["Relaxing moves O atoms by up to 1.9 Å, so the values are of a face that has rearranged, and may no longer end as it was cut.", "The surface energy isn't converged with thickness: a thinner slab gives 1.04 J/m².", "The gap at the face isn't converged with thickness: a thinner slab's is at most 4.32 eV.", "The remaining notes are on the crystal's structure and ground state.", "Another structure of this formula, one from the Materials Project in space group P6_3/m, lies 29 meV per atom below the crystal."]}, "run_times": {"this_property": ["The learned potential PET-OMat, first guess at the structure, which DFT may not use (28 atoms): 15 s on 4 vCPUs (Intel Xeon).", "The learned potential PET-OMat, screening and relaxations of candidate slabs, 3 runs (at most 128 atoms): from 4.8 min (1 face) to 23 min (15 faces) on 16 vCPUs (AMD EPYC), summing to 34 min.", "r²SCAN relaxation in a fixed cell, 6 runs (cell with vacuum): from 2.4 min (56 atoms, 6 k-points, 9 steps) to 43 min (168 atoms, 4 k-points, 12 steps) on 16 vCPUs, summing to 68 min.", "r²SCAN single point, 8 runs (cell with vacuum): from 21 s (56 atoms, 6 k-points) to 3.4 min (168 atoms, 6 k-points) on 16 vCPUs, summing to 9.2 min.", "r²SCAN single point, 4 runs: from 14 s (28 atoms, 48 k-points) to 61 s (56 atoms, 6 k-points, cell with vacuum) on 4 vCPUs (Intel Xeon), summing to 2.0 min.", "r²SCAN single point with band energies, 3 runs (cell with vacuum): from 3.8 min (84 atoms, 12 k-points, bands at 29 k-points) to 15 min (168 atoms, 6 k-points, bands at 17 k-points) on 16 vCPUs, summing to 24 min.", "r²SCAN single point with band energies, 2 runs (28 atoms, bands at 1 k-point): 12 s (16 k-points) and 18 s (36 k-points) on 4 vCPUs (Intel Xeon).", "HSE06 single point with band energies (28 atoms, 16 k-points, bands at 2 k-points): 73 s on 16 vCPUs (AMD EPYC).", "HSE06 single point (112 atoms, 2 k-points, cell with vacuum): 31 min on 32 vCPUs (AMD EPYC).", "HSE06 single point, 2 runs (56 atoms, 6 k-points, cell with vacuum): 26 to 29 min each on 16 vCPUs (Intel Xeon).", "Together these used 68 vCPU-hours.", "These runs were for 3 cuts of its faces together."]}}